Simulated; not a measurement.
{"property": "capture of carriers at a defect's level", "host": "Hf₀.₅Zr₀.₅O₂ in hafnia's polar orthorhombic form, with Hf and Zr in alternate (001) planes", "formula": "HfZrO4", "space_group": "Pc", "defect": "La on a site of Hf next to Sr on a site of Hf", "symbol": "La_Hf–Sr_Hf", "level": "(0/-1)", "series": ["Capture at the levels of La_Hf–Sr_Hf in Hf₀.₅Zr₀.₅O₂ in hafnia's polar orthorhombic form, with Hf and Zr in alternate (001) planes", "Capture at the (0/-1) level of La_Hf in Hf₀.₅Zr₀.₅O₂ in hafnia's polar orthorhombic form, with Hf and Zr in alternate (001) planes, alone and with a neighbouring defect", "Capture at the (0/-1) level of Sr_Hf in Hf₀.₅Zr₀.₅O₂ in hafnia's polar orthorhombic form, with Hf and Zr in alternate (001) planes, alone and with a neighbouring defect"], "method": "Every value is calculated by DFT, and not measured, in our plane-wave PAW DFT code. Each is under its method's name: the screened hybrid HSE06; DD-r²SCAN, which is r²SCAN with a share of 1/ε∞ = 0.205 of unscreened exact exchange; the middle-range hybrid HISS; or plain r²SCAN, whose gap is too narrow. The cell has 144 sites, on r²SCAN's lattice, with one mean-value k-point and smooth cutoffs centred on 510 eV (HSE06 and HISS) and 540 eV (DD-r²SCAN and r²SCAN). Each charge's start came from a search of many sites, shapes and spins in r²SCAN and HSE06, on an earlier build. HSE06 relaxed those starts. To find two states that a downhill path joins, one charge's structure is then given the other charge and relaxed. Each method relaxed both states at those spins, and followed each along the line through the minima, with closed shells kept unpolarised. Lower electronic states were searched for at both minima's structures, and not at the other points. The points take a looser SCF tolerance than the default, which moved a test's energy by under 0.2 meV. Where the carrier leaves its orbital on the defect, the difference of the two curves is extended as a straight line. Levels have Kumagai and Oba's correction (Phys. Rev. B 89, 195205), and count from that method's own band edges. The ions beyond the cell are added, as a second vibration that a point charge displaces, to the relaxation energies, Huang–Rhys factors, light, barriers and cross-sections. Cross-sections follow Alkauskas, Yan and Van de Walle (Phys. Rev. B 90, 075202), on each method's anharmonic curves. All take HSE06's electron–phonon coupling with the bands within 26 meV of the edge, uncorrected for the cell's charge, and a point charge's Sommerfeld factor at HSE06's harmonic mean mass. That analysis is by our own code. There is no spin–orbit coupling, dispersion term, vibrational entropy or narrowing of the gap by vibrations.", "lab_check": {"result": "This kind missed most of the marks that were set before it was compared with measurements. Only its levels passed. The figures are HSE06's, mostly for Si, Ge and GaN, and no gate oxide or silicon nitride was checked.", "levels": "Passed in HSE06 and DD-r²SCAN, and missed in the other two. 55 of 57 were found, and missed by 0.13 eV on average (10% of the gap), and by up to 0.67. DD-r²SCAN's missed by 0.13, HISS's by 0.18 and r²SCAN's by 0.28. Differences within a host missed by 0.14 eV, which is 90% of their mean size, though those over 0.2 eV had the right sign in 93% of pairs. The only three in oxides (Ga₂O₃ and ZnO) were all about 0.4 eV too shallow (34 to 71% of their depth). HSE06's gaps of GaN and AlN are 8% too narrow, and the other hybrids' 5 to 16% too wide. Oxides' gaps may be further off.", "relaxation_energies": "Missed. 20 were too large by 0.17 eV on average (53% of the measured mean), as an offset and not a factor, and the other hybrids' were larger still. In GaN about 0.07 eV of that comes from how the measured ones are defined. Changes within a host were good to 28%, and those over 0.1 eV had the right sign in 96% of pairs. Ten phonon energies were 37% too low, largely as they leave out the ions beyond the cell.", "light": "Missed. All 16 energies were too low, by 0.45 eV on average (17%; DD-r²SCAN's missed by 12% and HISS's by 11%) and by up to 1.3 in ZnO, though changes over 0.2 eV within a host all had the right sign. Ten widths in GaN were within 11% on average, but their order was unreliable.", "cross_sections": "Missed badly. 30 of 44 got a value. The 16 that release under three times their relaxation energy were off by a median factor of 10, and by up to 10⁵. The other 14 were off by a median factor of about 6,000, and by up to 10¹⁰ or more, nearly all too low, as were all 7 at attractive centres.", "barriers": "Missed. The cross-sections' own had a value for only 11, which missed by 0.02 eV on average, or as much as their size. Of the 16 classical barriers on the curves, 8 were under 0.1 eV, and the rest were 0.12 to 2.3 eV. So a high barrier or a small cross-section here doesn't show that the real capture is slow."}, "known_error": "A random sample, of 69 levels of 25 defects, was repeated in HSE06 in a cell about twice as large, at one k-point. In gaps over 2 eV the levels moved by 0.3% of the gap on average, the relaxation energies by 1.5% of their mean and the barriers by 5% of theirs. In narrower gaps those were 1.3%, 7% and 27%, the last mostly in a few cases. Cross-sections typically moved under twofold, but at worst by over 10⁵ (in Ge). By the later, fuller set of those repeats, about one in nine distances between the minima, and one in seven Huang–Rhys factors, moved by 10% or more. Searching 26 crossings in all coordinates changed their barriers by about 20% of their mean, and lowered 5 by over 0.1 eV. In a small cell, VASP's HSE06 repeated 172 sums of the two relaxation energies to 0.3% of their mean in the wider gaps, and to 0.5% in the narrower. In one more it ended in another electronic state, and was 55% higher. A barrier that rests on an extended curve is rough. Searching 61 defects again, with three times the random moves, found a lower state at 7 of their 183 stable charges (4%).", "definitions": "Q is the mass-weighted distance along the straight line from the higher charge's minimum (x = 0) to the lower's (x = 1). A charge's relaxation energy is its energy at the other's structure above its own minimum. Its phonon energy is from the cell's curvature along Q about that minimum, and its Huang–Rhys factor counts the phonons in its relaxation. A barrier on the curves is the least classical energy at which the two states meet, with the carrier at its band's edge. Tunnelling or a crossing off the line can make a real activation energy far lower, and a repulsive centre's field adds to it. Marcus's is (released − λ)²/4λ, for the mean relaxation energy λ, where the two are within twofold. A capture is inverted if it releases more than the final charge's relaxation energy. Light's energies are vertical ones, between the level and that band's edge. They're given where they lie in the gap and both charges keep the carrier on the defect, and don't show that it glows. A width is at half height, for a Gaussian. It takes one vibration along the line for all those in the cell, and so is narrower than they would give wherever soft and stiff ones both take part. A cross-section is for direct capture by many phonons alone, into one final structure, and is the coefficient over √(3kT/m), with the density-of-states mass. It leaves out capture through excited or hydrogen-like states, other vibrations, Auger capture and light, so a real one can be far larger. The carrier is taken to be in its band, though many oxides trap holes by themselves. A host's atom between the sites, with an empty site beside it, has sometimes just swung aside by about 1 Å, with its bonds whole. A small v is a vacancy.", "notes_with_values_in_HSE06_unless_they_name_another_method": ["In this host HSE06 traps a hole with no defect, about 0.35 eV from its band's edge. So a defect binds one only by as much as its level is deeper than that.", "Some of these results are doubtful; see the notes after them."], "band_gap_eV": {"HSE06": 5.62, "DD-r²SCAN": 6.33, "HISS": 6.49, "r²SCAN": 4.47}, "level_above_valence_band_eV": {"HSE06": 0.99, "DD-r²SCAN": 1.37, "HISS": 1.45, "r²SCAN": 0.36}, "distance_between_the_minima_u½Å": {"HSE06": 3.23, "DD-r²SCAN": 3.2, "HISS": 3.23, "r²SCAN": 3.0}, "longest_move_of_an_atom_Å": {"HSE06": 0.22, "DD-r²SCAN": 0.22, "HISS": 0.23, "r²SCAN": 0.19}, "part_of_each_relaxation_energy_from_ions_beyond_the_cell_eV": 0.29, "states": [{"charge": 0, "net_spin_μB": 1, "structure_in_HSE06": "One La lies on a 7-fold site of Hf, with 8 O at 2.30 to 2.97 Å. One Sr lies 0.47 Å from a 7-fold site of Hf, with 8 O at 2.22 to 2.67 Å. Those two atoms are 3.72 Å apart. Of the host's other atoms, these have drawn together: Hf–O from 3.55 to 2.89 Å and O–O from 2.54 to 1.45 Å.", "relaxation_is_a_rough_one_from_an_extended_curve_in": "HSE06, DD-r²SCAN and r²SCAN", "relaxation_energy_eV": {"HSE06": 1.24, "DD-r²SCAN": 1.32, "HISS": 1.43, "r²SCAN": 0.93}, "phonon_energy_meV": {"HSE06": 30, "DD-r²SCAN": 31, "HISS": 32, "r²SCAN": 26}, "Huang_Rhys_factor": {"HSE06": 35.0, "DD-r²SCAN": 37.0, "HISS": 39.0, "r²SCAN": 28.0}}, {"charge": -1, "net_spin_μB": 0, "structure_in_HSE06": "One La lies on a 7-fold site of Hf, with 8 O at 2.30 to 2.96 Å. One Sr lies 0.43 Å from a 7-fold site of Hf, with 8 O at 2.22 to 2.71 Å. Those two atoms are 3.72 Å apart. Of the host's other atoms, these have drawn together: Hf–O from 3.55 to 2.88 Å and O–O from 2.54 to 1.46 Å.", "relaxation_energy_eV": {"HSE06": 1.63, "DD-r²SCAN": 1.65, "HISS": 1.74, "r²SCAN": 1.36}, "phonon_energy_meV": {"HSE06": 32, "DD-r²SCAN": 33, "HISS": 34, "r²SCAN": 31}, "Huang_Rhys_factor": {"HSE06": 45.0, "DD-r²SCAN": 45.0, "HISS": 47.0, "r²SCAN": 38.0}}], "electron_capture": {"reaction": "La_Hf–Sr_Hf(0) + e⁻ → La_Hf–Sr_Hf(-1)", "centre": "neutral", "energy_released_eV": {"HSE06": 4.63, "DD-r²SCAN": 4.96, "HISS": 5.05, "r²SCAN": 4.11}, "barrier_rests_on_an_extended_curve_in": "r²SCAN", "Marcus's_barrier_eV": {"HSE06": 1.78, "DD-r²SCAN": 2.04, "HISS": 1.9, "r²SCAN": 1.92}, "emitted_light_eV": {"HSE06": 3.0, "DD-r²SCAN": 3.32, "HISS": 3.31, "r²SCAN": 2.75}, "its_width_at_0_K_eV": {"HSE06": 0.64, "DD-r²SCAN": 0.64, "HISS": 0.66, "r²SCAN": 0.6}, "absorbed_light_that_frees_the_carrier_eV": {"HISS": 6.48}, "direct_multiphonon_cross_section_at_300_K_cm²": {"HSE06": "under 1e-24", "DD-r²SCAN": "under 1e-24", "HISS": "under 1e-24", "r²SCAN": "under 1e-24"}, "in_HSE06": {"coupling_eV_per_u½Å": 0.012, "coupling_taken_at": "La_Hf–Sr_Hf(0)", "Sommerfeld_factor_at_300_K": 1.0}}, "hole_capture": {"reaction": "La_Hf–Sr_Hf(-1) + h⁺ → La_Hf–Sr_Hf(0)", "centre": "attractive", "energy_released_eV": {"HSE06": 0.99, "DD-r²SCAN": 1.37, "HISS": 1.45, "r²SCAN": 0.36}, "barrier_rests_on_an_extended_curve_in": "HSE06, DD-r²SCAN and r²SCAN", "barrier_on_the_curves_eV": {"HSE06": 0.01, "DD-r²SCAN": 0.0, "HISS": 0.0}, "Marcus's_barrier_eV": {"HSE06": 0.03, "DD-r²SCAN": 0.0, "HISS": 0.0, "r²SCAN": 0.14}, "absorbed_light_that_frees_the_carrier_eV": {"HSE06": 2.62, "DD-r²SCAN": 3.02, "HISS": 3.19, "r²SCAN": 1.71}, "doubts_on_the_cross_section": "A value over 1.7e-14 cm² passes what s-wave scattering allows at 300 K, so it only shows that the capture is very fast.", "direct_multiphonon_cross_section_at_300_K_cm²": {"HSE06": 8.9e-14, "DD-r²SCAN": 1.5e-13, "HISS": 1.5e-13, "r²SCAN": 3.6e-15}, "its_range_among_the_hybrids_in_decades": 0.2, "in_HSE06": {"coupling_eV_per_u½Å": 0.022, "coupling_taken_at": "La_Hf–Sr_Hf(0)", "Sommerfeld_factor_at_300_K": 9.0, "coefficient_at_300_K_cm³_per_s": 6.6e-07, "cross_section_cm²": {"150 K": 1.9e-13, "450 K": 5.6e-14}, "its_activation_energy_near_300_K_eV": -0.03}}, "agreement_between_methods": {"the_level_lies": {"in the gap's lower half": "HSE06, DD-r²SCAN, HISS and r²SCAN"}, "the_lower_barrier_on_the_curves_is": {"the hole's": "HSE06, DD-r²SCAN, HISS and r²SCAN"}, "the_electron's_capture_is": {"inverted": "HSE06, DD-r²SCAN, HISS and r²SCAN"}, "the_hole's_capture_is": {"not inverted": "HSE06 and r²SCAN", "inverted": "DD-r²SCAN and HISS"}, "range_of_λ_among_the_hybrids_as_percent_of_its_mean": 10}, "atoms_in_HSE06": {"orbital_that_takes_the_carrier": "By Löwdin's projections at x = 0.5 and one k-point, which can make like atoms differ, it has 49% on O2 (mostly p) and 29% on O16 (mostly p), and 9% on the half of the atoms that is furthest from the defect.", "bonds_and_near_distances_that_change_most_Å_from_0_to_-1": ["O2–O16 2.06 → 2.39", "O16–Zr2 2.173 → 2.047", "Zr1–O2 2.105 → 1.987", "O13–Sr1 3.257 → 3.374", "Zr1–O15 2.174 → 2.290", "O17–Hf1 2.052 → 2.140", "O2–Hf1 2.129 → 2.053"], "columns": "atom | place at x = 0, in Å from the defect's middle | move to x = 1, in Å | moments at x = 0 and 1, in μB | Bader charges likewise", "nearest_atoms": ["O2 | -1.93 -0.86 -0.86 | -0.03 0.20 -0.07 | 0.54 0.00 | -1.02 -1.37", "O3 | 0.08 -2.46 1.25 | -0.01 -0.01 0.00 | 0.00 0.00 | -1.37 -1.37", "O6 | 2.24 -0.26 1.96 | -0.01 0.00 0.01 | 0.00 0.00 | -1.34 -1.35", "O8 | -2.79 2.48 -1.42 | -0.01 0.02 0.01 | 0.00 0.00 | -1.38 -1.38", "O9 | 2.72 -2.78 -1.39 | -0.01 0.00 0.01 | 0.00 0.00 | -1.38 -1.38", "O10 | -0.08 -2.47 -1.48 | -0.01 0.00 0.03 | 0.00 0.00 | -1.38 -1.38", "O11 | 2.83 -2.72 1.23 | 0.00 0.01 0.01 | 0.00 0.00 | -1.37 -1.37", "O12 | 0.23 2.38 -1.27 | 0.01 0.02 0.00 | 0.00 0.00 | -0.77 -0.77", "O13 | -4.48 0.34 -0.78 | -0.05 -0.01 -0.01 | 0.00 0.00 | -1.39 -1.39", "Hf1 | -3.80 -1.42 -0.02 | 0.12 -0.02 -0.10 | 0.00 0.00 | 2.77 2.77", "Zr1 | -1.35 -1.41 -2.81 | -0.07 0.02 0.11 | 0.00 0.00 | 2.71 2.71", "O15 | 0.22 -2.38 -3.96 | 0.00 -0.02 0.02 | 0.00 0.00 | -1.39 -1.39", "O17 | -5.11 -2.38 1.24 | 0.03 0.02 -0.03 | 0.00 0.00 | -1.39 -1.39", "Zr2 | -4.05 -3.74 -2.65 | 0.02 0.00 0.00 | 0.02 0.00 | 2.73 2.73"]}, "curves_in_HSE06": {"columns": "x | Q in u½Å | the cell's energy in eV above its own minimum, of La_Hf–Sr_Hf(0) | of La_Hf–Sr_Hf(-1). Brackets mark a point that the curve leaves out, as one charge's electrons are changing their state there or before it, and a dash one that wasn't obtained.", "points": ["-1.37 | -4.44 | 2.610 | (7.670)", "-1.03 | -3.34 | 1.416 | 5.767", "-0.70 | -2.25 | 0.617 | 3.992", "-0.36 | -1.17 | 0.158 | 2.528", "0.00 | 0.00 | 0.000 | 1.340", "0.25 | 0.81 | 0.069 | 0.744", "0.50 | 1.62 | 0.262 | 0.327", "0.75 | 2.42 | 0.549 | 0.081", "1.00 | 3.23 | (0.855) | 0.000", "1.33 | 4.29 | (1.032) | 0.137", "1.69 | 5.46 | – | 0.596", "2.06 | 6.65 | – | 1.398", "2.45 | 7.91 | – | 2.598"]}, "host_crystal": {"primitive_cell_Å": ["0.0000 5.0511 0.0000", "-0.0077 0.0000 5.0781", "5.2654 0.0000 -0.0080"], "supercell_matrix": [[-2, 1, -1], [1, -2, -1], [-1, -2, 1]], "nearest_image_Å": 12.5, "means_over_directions_in_r²SCAN": {"optical_permittivity": 4.88, "static_permittivity": 23.6, "mean_longitudinal_optical_phonon_meV": 83}, "masses_of_one_band_and_valley_in_HSE06": {"electron": {"density_of_states": 1.8, "harmonic_mean": 1.8}, "hole": {"density_of_states": 2.5, "harmonic_mean": 1.7}}}, "notes_on_the_results": {"notes_with_values_in_HSE06_unless_they_name_another_method": ["The search for starts, in HSE06 or r²SCAN, met a state a little under its own lowest La_Hf–Sr_Hf(0), at this charge or another, in which the host had rearranged further or another defect had formed. That state wasn't taken as a start.", "When the lowest La_Hf–Sr_Hf(-1) was given a hole, it relaxed to a state 0.11 eV above the lowest La_Hf–Sr_Hf(0)."]}, "run_times": ["HSE06 relaxation and search for lower electronic states in our DFT code, 4 runs (144 atoms): 29 to 51 s each on one H100.", "HSE06 in our DFT code: both charges' relaxations, the points of both curves, and the searches for lower electronic states (144 atoms): 218 s on one H100.", "HSE06 relaxation of the perfect supercell, and band edges in the primitive cell, in our DFT code (144 atoms): 24 s on one H200.", "HSE06 electron–phonon couplings with the band edges in our DFT code (144 atoms): 171 s on one H100.", "DD-r²SCAN in our DFT code: both charges' relaxations, the points of both curves, and the searches for lower electronic states (144 atoms): 253 s on one H100.", "DD-r²SCAN relaxation of the perfect supercell, and band edges in the primitive cell, in our DFT code (144 atoms): 24 s on one H200.", "HISS in our DFT code: both charges' relaxations, the points of both curves, and the searches for lower electronic states (144 atoms): 278 s on one H100.", "HISS relaxation of the perfect supercell, and band edges in the primitive cell, in our DFT code (144 atoms): 34 s on one H200.", "r²SCAN in our DFT code: both charges' relaxations, the points of both curves, and the searches for lower electronic states (144 atoms): 893 s on 32 vCPUs (Intel Xeon 6975P-C).", "r²SCAN relaxation of the perfect supercell, and band edges in the primitive cell, in our DFT code (144 atoms): 17 s on 32 vCPUs (AMD EPYC)."]}